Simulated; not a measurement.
{"formula": "Ti6NiRh", "space_group": "I4/mmm", "property": "electric field gradients and quadrupole couplings", "method": {"name": "r²SCAN", "program": "our DFT code", "known_error": "In our tests on 74 crystals, 83 quadrupole couplings of various elements lay typically 10% from the measured ones, and within 25% four times in five, though small ones can be far off."}, "notes": ["The gradients are for atoms at rest. Vzz is the tensor's principal value of largest size. A coupling is the size of eQVzz/h, for the isotope's tabulated quadrupole moment Q (Stone, IAEA, INDC(NDS)-0833, 2021). A site's number counts its element's sites in the structure's order.", "The gradient at Ni is less sure than the known error says. In our repeats of gradients over 0.3 × 10²¹ V/m² that passed our other checks, our DFT code's and VASP's sizes differed by over a quarter at 17 of 48 sites of Ni and 12 of 44 of Ir, against 4% of all others."], "caution": "Some of these results are doubtful; see the notes after them.", "structure": {"cell": {"a": 4.298, "c": 13.396}, "sites": [["Ti", "4e", 0, 0, 0.2496], ["Ti", "8g", 0, 0.5, 0.1145], ["Ni", "2a", 0, 0, 0], ["Rh", "2b", 0, 0, 0.5]], "relaxed_in": "r²SCAN", "starting_structure": "a calculated one from the Alexandria database"}, "values": {"sites": {"Ti1": {"Vzz_1e21_V_per_m2": 3.09, "asymmetry": 0.0, "Vzz_axis": "along c", "isotope": "49Ti", "quadrupole_coupling_size_MHz": 18.5, "highest_NQR_line_MHz": 3.96}, "Ti2": {"Vzz_1e21_V_per_m2": 0.64, "asymmetry": 0.95, "Vzz_axis": "along c", "isotope": "49Ti", "quadrupole_coupling_size_MHz": 3.82, "highest_NQR_line_MHz": 0.739}, "Ni": {"Vzz_1e21_V_per_m2": -2.34, "asymmetry": 0.0, "isotope": "61Ni", "quadrupole_coupling_size_MHz": 9.15, "highest_NQR_line_MHz": 4.58}, "Rh": {"Vzz_1e21_V_per_m2": -5.65, "asymmetry": 0.0}}}, "ground_state": {"method": "r²SCAN", "program": "our DFT code", "energy_above_hull_meV_per_atom": 45, "magnetic_order": "none"}, "notes_on_the_results": {"notes": ["At Ni and Rh, a coarser mesh of k-points may change the gradient by up to a quarter, or by 0.04 × 10²¹ V/m² where it is small.", "Where the asymmetry is near 1, Vzz's sign and axis say little."]}, "run_times": {"this_property": ["Our DFT code, r²SCAN single point with electric field gradients (8 atoms, 3,200 k-points): 17 s on 16 vCPUs (AMD EPYC).", "Our DFT code, r²SCAN single point with electric field gradients (8 atoms, 1,728 k-points): 34 s on 4 vCPUs (AMD EPYC).", "Together these used 6.8 vCPU-minutes."]}}